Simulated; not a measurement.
{"formula": "Cd2ZnTe2Se", "space_group": "Cmc2_1", "property": "point defect", "of": {"defect": "N on Te's site"}, "method": {"name": "HSE06 supercell at one k-point, with the atoms held where r²SCAN+rVV10 left them after a search in PBEsol, and corrected for its size", "program": "VASP 6.6.1, with our DFT code for the band gap and the permittivities, and pydefect 0.10.1 for the correction", "known_error": "Only two deep acceptors' levels were checked, which were 0.06 and 0.13 eV deeper than measured."}, "notes": ["Charges from +1 to −1 were calculated, in a supercell of 48 atoms whose images lie 10.4 Å apart. There, at one mean-value k-point, away from Γ, VASP relaxed eight defect structures with PBEsol, and then, with r²SCAN+rVV10, the best at each charge that the defect held. A relaxation stops, often at its first step in the second functional, once it is predicted to gain under 4 meV more in the first or 8 meV in the second, and that gain is counted. One that runs out of steps may have up to 50 meV left. The size correction (after Kumagai and Oba) uses a static permittivity of 10.0 to 10.5 by axis.", "Only the nearest neighbours are listed, so longer bonds may be left out.", "A shallow level's depth isn't the hybrid's own, since the model takes its mass and permittivity from the study in r²SCAN.", "The remaining notes are on the crystal's structure and ground state.", "The gap in r²SCAN+rVV10 is typically 20 to 30% too narrow, by our tests.", "With spin–orbit coupling a gap in r²SCAN+rVV10 is usually too narrow, so it needn't be nearer the real one than the gap without."], "caution": "Some of these results are doubtful; see the notes after them.", "values": {"host_band_gap_eV": 1.75, "stable_charges": [0, -1], "transition_levels": [{"charges": "0/-1", "above_valence_band_eV": 0.06, "below_conduction_band_eV": 1.69, "kind": "shallow acceptor"}]}, "structure": {"cell": {"a": 13.283, "b": 7.594, "c": 7.158}, "sites": [["Cd", "8b", 0.1564, 0.1779, 0], ["Zn", "4a", 0, 0.3558, 0.4768], ["Te", "8b", 0.1562, 0.1794, 0.6063], ["Se", "4a", 0, 0.3562, 0.1321]], "relaxed_in": "r²SCAN+rVV10", "starting_structure": "a calculated one from the Alexandria database"}, "ground_state": {"method": "r²SCAN+rVV10", "program": "our DFT code", "energy_above_hull_meV_per_atom": 30, "magnetic_order": "none"}, "notes_on_the_results": {"notes": ["VASP then ran HSE06 on two of the defect's structures and on the perfect cell, with the atoms held. Those are the states that were stable in r²SCAN or might become so, and the hybrid hasn't tested any other charge. The valence-band top is the perfect cell's highest level, moved by r²SCAN's step from its k-point to the true top, and the gap of 1.7 eV is HSE06's by our DFT code. These values leave out spin–orbit coupling, which narrows the ground state's gap by 0.20 eV.", "As the Fermi level rises through the gap, the defect's charge goes from 0 to −1. (0/−1) is shallow: no deeper state of its hole was found, and a hydrogen-like model with a calculated band mass of 0.47 free-electron masses binds it by roughly 0.061 eV. No positive state was found to be stable in the gap.", "Counting from the valence-band top, the study from r²SCAN+rVV10's energies, in the same gap, has (0/−1) shallow, about 0.061 eV from the valence-band top by a hydrogen-like model.", "At a charge of −1, it has 1 Zn at 1.95 Å and 3 Cd at 2.21 Å, where Te had 1 Zn at 2.64 Å and 3 Cd at 2.82 Å.", "In HSE06 some of the charge is in a band at a charge of 0, so that state is left out.", "These further numbers aren't settled. A state at a charge of 0 isn't counted, since some of the charge is in a band. If it is counted, then by HSE06's own states, at 0 and −1, (0/−1) lies 0.05 eV above the valence-band top. The energy of so spread a hole depends on the cell. At its one k-point, the perfect crystal's highest filled level lies 0.21 eV below the valence-band top, and the hole gains up to 0.09 eV by exchange with itself."]}, "run_times": {"this_property": ["Our DFT code, r²SCAN single point, 2 runs (12 atoms): 11 s (36 k-points) and 20 s (120 k-points) on 4 vCPUs (AMD EPYC 9R45).", "Our DFT code, r²SCAN single point with band energies, 3 runs (12 atoms): from 31 s (64 k-points, bands at 4 k-points) to 43 s (36 k-points, bands at 51 k-points) on 4 vCPUs (Intel Xeon), summing to 1.9 min.", "Our DFT code, HSE06 single point (12 atoms, 48 k-points): 3.2 min on 16 vCPUs (AMD EPYC).", "Our DFT code, r²SCAN DFPT Γ-point phonons, permittivity and Born charges with their ground state (12 atoms, 72 k-points, 6×6×6 k-mesh for the density and further k-points of its own for the field's response): 3.8 min on 16 vCPUs (Intel Xeon).", "pydefect, finite-size charge corrections, 9 runs: 2 s each on 4 vCPUs (Intel Xeon), summing to 18 s.", "Its runs, timed or not, include those on the perfect crystal, and the semilocal search for the defect's structures."]}}